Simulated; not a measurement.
{"formula": "Tl2Au2UTe4", "space_group": "C2/m", "property": "band gap", "method": {"name": "HSE06, without phonons or spin–orbit coupling", "program": "dft", "known_error": "We have no test on such magnets, and in our tests on four magnetic dioxides of actinides HSE06 missed the measured gap by 0.3 eV on average."}, "notes": ["Whether the gap is direct is judged in the zone of the magnetic cell, which is twice as large as the crystal's primitive cell and folds its bands.", "Spin–orbit coupling, which is left out, splits a partly filled f shell, and may change this gap markedly.", "The remaining notes are on the crystal's structure and ground state.", "A partly filled 5f shell has several states in r²SCAN, and a calculation can end in one that is up to 0.1 eV per atom above the lowest, with another gap and another ranking of the magnetic orders.", "The ground state's moments on uranium are the spins alone, without the orbital moments that spin–orbit coupling brings. The real moments on uranium, and their order, may be quite different, or they may vanish.", "r²SCAN+rVV10 can choose the wrong magnetic order, or give one to a crystal that really has none."], "caution": "The crystal's structure or ground state is in some doubt; see the notes after the results.", "values": {"band_gap_eV": 0.84, "gap_type": "indirect", "least_direct_gap_eV": 1.07, "band_gap_with_spin_orbit_eV": null}, "structure": {"cell": {"a": 15.63, "b": 4.353, "c": 8.515, "beta": 110.16}, "sites": [["Tl", "4i", 0.1322, 0, 0.5822], ["Au", "4i", 0.3189, 0, 0.0062], ["U", "2a", 0, 0, 0], ["Te", "4i", 0.202, 0, 0.2136], ["Te", "4i", 0.4873, 0, 0.2507]], "relaxed_in": "r²SCAN+rVV10", "starting_structure": "a calculated one from the Alexandria database"}, "ground_state": {"method": "r²SCAN+rVV10", "program": "dft", "energy_above_hull_meV_per_atom": 12, "band_gap_eV": 0.26, "band_gap_with_spin_orbit_eV": 0.18, "magnetic_order": "antiferromagnetic"}, "notes_on_the_results": {"notes": ["HSE06 with spin–orbit coupling isn't set up here for magnets. The change that the coupling makes in r²SCAN+rVV10 would leave a gap of 0.76 eV, but what it does to this partly filled shell there needn't hold in HSE06.", "The remaining notes are on the crystal's structure and ground state.", "Relaxing the crystal in its magnetic order failed or led to another order, so its structure is not its own minimum.", "The ground state's band edges weren't searched for again with spin–orbit coupling, so its gap with that may be too wide."]}, "run_times": {"this_property": ["HSE06 single point with band energies, 2 runs (18 atoms, 18 k-points, bands at 7 k-points, spin-polarised): 14 to 24 min each on 32 vCPUs.", "PBEsol+U single point, 2 runs (18 atoms, 6 k-points, spin-polarised): 43 s to 3.6 min each on 4 vCPUs (Intel Xeon).", "PBEsol+U search for the lowest filling of the orbitals (18 atoms, 6 k-points, spin-polarised, light settings): 4.7 min on 4 vCPUs (Intel Xeon).", "Together these used 21 vCPU-hours."]}}